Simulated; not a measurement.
{"formula": "LiLaO2", "space_group": "P2_1/c", "property": "electronic permittivity and Born charges", "method": {"name": "HSE06 perturbation theory, with the ions held, on the structure from r²SCAN", "program": "dft", "known_error": "In our tests of HSE06 on 19 crystals without moments, the electronic permittivity was typically 2% from the measured one, and at worst 35% too low."}, "notes": ["The indices and the reflectance, at normal incidence, hold well below the gap and above the vibrations, and the polarisability is by Clausius and Mossotti's relation. A single permittivity is a mean over directions, and the single index and the reflectance follow from the mean electronic permittivity. The principal indices are listed lowest first, and the birefringence is their spread.", "Tensors have x along a and y in the plane of a and b, and a Born tensor is that of the atom at its site's listed position, with a row for each direction of the field. An element's sites are numbered in the structure's order.", "The structure's stability wasn't tested in HSE06.", "The remaining notes are on the crystal's structure and ground state.", "The gap in r²SCAN is typically 20 to 30% too narrow, by our tests."], "structure": {"cell": {"a": 5.858, "b": 6.205, "c": 5.891, "beta": 101.9}, "sites": [["Li", "4e", 0.167, 0.1431, 0.1948], ["La", "4e", 0.298, 0.5709, 0.1988], ["O", "4e", 0.0748, 0.6293, 0.7979], ["O", "4e", 0.4072, 0.239, 0.9857]], "relaxed_in": "r²SCAN", "starting_structure": "a calculated one from the Materials Project"}, "values": {"electronic_permittivity": 3.9, "refractive_index": 1.98, "principal_refractive_indices": [1.965, 1.974, 1.988], "birefringence": 0.023, "reflectance_below_the_gap": 0.108, "electronic_polarisability_Å3_per_formula_unit": 6.15, "electronic_permittivity_tensor": [[3.89, 0, 0.02], [0, 3.95, 0], [0.02, 0, 3.87]], "born_charges_e": [{"site": "Li", "mean": 1.01, "tensor": [[1.06, 0.03, 0.02], [0.07, 0.97, -0.04], [0.03, -0.06, 1.02]]}, {"site": "La", "mean": 3.99, "tensor": [[3.92, -0.2, 0.07], [0.05, 4.12, 0.1], [0.09, 0.21, 3.91]]}, {"site": "O1", "mean": -2.47, "tensor": [[-2.7, -0.64, -0.1], [-0.74, -2.42, 0.36], [-0.11, 0.31, -2.3]]}, {"site": "O2", "mean": -2.53, "tensor": [[-2.28, 0.03, 0.01], [0.05, -2.67, -0.17], [0, -0.2, -2.63]]}]}, "ground_state": {"method": "r²SCAN", "program": "dft", "energy_above_hull_meV_per_atom": 10, "magnetic_order": "none"}, "run_times": {"this_property": ["HSE06 single point (16 atoms, 12 k-points): 8 s on 16 vCPUs (AMD EPYC).", "HSE06 DFPT permittivity and Born charges with their ground state (16 atoms, 12 k-points, further k-points of its own for the field's response): 51 s on 16 vCPUs (AMD EPYC).", "Together these used 16 vCPU-minutes."]}}